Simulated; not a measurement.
{"formula": "PdPt8Al2", "space_group": "C2/m", "property": "orbital make-up of the electronic states", "method": {"name": "r²SCAN, with Löwdin's projections of the states", "program": "our DFT code", "known_error": "In our tests on 61 crystals, our DFT code and VASP agreed within 0.05 eV on a centre and 1 point on a share nine times in ten, but another choice of orbitals often changes a share by 10 to 60% of itself, and typically moves a centre by 0.1 eV, or by 0.3 for an early metal's d and 0.7 for a metal's p."}, "notes": ["Our DFT code projects the states on free atoms' orbitals, made orthogonal by Löwdin's method, and our own script averages over energy, so counts and shares are approximate.", "A shell's centre is the mean energy of the middle 80% of its filled states, over all its element's atoms, and its marks are the means around their 10% and 90% points. Its count includes its share of the bonds, so a formally empty shell has one too.", "Energies are from the Fermi level, and states are counted down to −12 eV, or −17 for Al 3p. A shell may have gaps between its marks, so its centre is a mean and needn't be a level. Weight in a distant band can pull a mark far out, and the centre too.", "Densities of states are of both spins, and are converged to about 5%, except beside narrow peaks and in dips. Those at the Fermi level are averaged over about 0.1 eV, so beside a steep edge they take in its tail.", "The rest of the states lies in shells that aren't named, such as most elements' outer s, or in no orbital, as between the atoms. Most metals' empty p shells aren't projected on, so their neighbours' counts and shares take in part of that weight.", "These states are calculated without spin–orbit coupling, which would split Pt 5d."], "values": {"filled_shells": {"Pd 4d": {"electrons_per_atom": 9.3, "centre_eV": -2.7, "lower_mark_eV": -5.3, "upper_mark_eV": -0.7}, "Pt 5d": {"electrons_per_atom": 9.0, "centre_eV": -3.45, "lower_mark_eV": -6.0, "upper_mark_eV": -0.9}, "Al 3p": {"electrons_per_atom": 2.2, "centre_eV": -5.07, "lower_mark_eV": -8.1, "upper_mark_eV": -1.6}}, "states_at_the_fermi_level_per_eV_per_atom": 0.66, "mean_states_per_eV_per_atom_in_ranges_from_the_fermi_level": {"−1.5 to 0 eV": 1.04, "−0.3 to 0 eV": 0.76, "0 to 0.3 eV": 0.62, "0 to 1.5 eV": 0.41}, "shares_at_the_fermi_level_percent": {"Pt 5d": 78, "Pd 4d": 9, "Al 3p": 4, "the rest": 9}, "states_at_the_fermi_level_per_eV_per_atom_of_its_element": {"Pd 4d": 0.62, "Pt 5d": 0.72, "Al 3p": 0.14}}, "structure": {"cell": {"a": 14.003, "b": 3.918, "c": 6.266, "beta": 107.26}, "sites": [["Pd", "2a", 0, 0, 0], ["Pt", "4i", 0.1002, 0, 0.4659], ["Pt", "4i", 0.1799, 0, 0.9246], ["Pt", "4i", 0.3501, 0, 0.7823], ["Pt", "4i", 0.4524, 0, 0.2734], ["Al", "4i", 0.2768, 0, 0.3463]], "relaxed_in": "r²SCAN", "starting_structure": "a calculated one from the Alexandria database"}, "ground_state": {"method": "r²SCAN", "program": "our DFT code", "energy_above_hull_meV_per_atom": 40, "magnetic_order": "none"}, "notes_on_the_results": {"notes": ["Within 1.5 eV of the Fermi level the density of states, per eV and atom and averaged over about 0.1 eV, is highest (1.29) at −1.35 eV. Within 1.5 eV of the Fermi level it is lowest (0.31) at the upper end of that range."]}, "run_times": {"this_property": ["Our DFT code, r²SCAN single point with density of states (11 atoms, 600 k-points, 3,564-point k-mesh for the density of states): 61 s on 16 vCPUs (AMD EPYC)."]}}